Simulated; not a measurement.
{"material": "P6₃/mmc Ta₃AlC₂(0001) on Cmcm ZrTe₅(010)", "family": "joints between two conductors", "design": {"substrate": "ZrTe5", "film": "Ta3AlC2", "fit": 1}, "method": "One abrupt interface between two stoichiometric slabs in vacuum, at 0 K, with the film strained to the substrate. Indices are on the axes of each space group's standard setting. Each crystal was relaxed beforehand in r²SCAN+rVV10 in VASP. The learned potential PET-MAD ranked its faces and endings, and with D3 chose the arrangement, and but for magnetic metals and some other magnets set the film's thinning and inner displacements and each slab's far face, which DFT holds as they are. r²SCAN+rVV10 in our DFT code (PAW, 480 eV, dipole correction) relaxed up to 6 Å on each side of the interface, and the same atoms of each slab alone, for up to three pairs of endings. The values are those of the pair with the highest work of separation less the cost of its two cuts, which is the potential's less what the bare slabs gain in DFT.", "check_against_measurements": {"summary": "The works were compared with published values for 30 pairs. The 6 pairs of solid elements, whose values rest on estimated surface energies, were 0.27 J/m² off (root mean square), but the 24 of a metal on a carbide, nitride or boride, mostly measured as liquid drops and then raised by 28% (the median by which the solid metals' calculated surface energies exceed their liquids' measured surface tensions), were 1.3 J/m² too high on average, and their differences hardly beat predicting none (1.15 against 1.26 J/m²). The work functions of 41 faces, nearly all of elements, were 0.31 eV off, and 0.11 eV too low on average. Works between other compounds, and the distance, are unchecked. About a fifth of the library was added after this comparison: most of its magnets, ordered alloys and semimetals, every crystal of over 24 atoms, and those with Pr, Nd or a noble gas.", "properties": {"work of separation": {"bar": "missed, with an error in a change of 1.18 J/m², against a bar of 0.45 and 1.44 for predicting no change", "least_change_taken_as_resolved": "1.45 J/m²"}, "contact potential": {"bar": "missed, with an error in a change of 0.41 eV, against a bar of 0.30 and 0.82 for predicting no change", "least_change_taken_as_resolved": "0.45 eV"}}}, "warnings": ["Nothing tests how far the two crystals would react in time, or whether this interface could be grown. Other faces, endings or oxygen contents can give very different values."], "caution": "Some of these results are doubtful; see the notes after them.", "substrate": {"formula": "ZrTe5", "space_group": "Cmcm", "lattice_lengths_A": [4.016, 14.85, 13.684], "face": "(010)", "cells_in_the_ending": 1, "outer_planes_before_relaxing": "Te₂, ZrTe at 1.6 Å, Te₂ at 2.1 Å", "on_the_relaxed_bare_face": "each element's outermost atom lies at a depth of 0.0 Å for Te and 1.7 Å for Zr", "bare_work_function_eV": 4.52}, "film": {"formula": "Ta3AlC2", "space_group": "P6_3/mmc", "lattice_lengths_A": [3.081, 3.081, 19.154], "face": "(0001)", "cells_in_the_ending": 1, "outer_planes_before_relaxing": "Ta, C at 1.3 Å, Ta at 2.6 Å", "on_the_relaxed_bare_face": "each element's outermost atom lies at a depth of 0.0 Å for Ta, 1.2 Å for C and 7.5 Å for Al", "note": "The lattice lengths are the unstrained crystal's, and the bare levels the strained film's.", "bare_work_function_eV": 5.1}, "fit": "14 cells of Ta₃AlC₂(0001) on 2 of ZrTe₅(010), with [5-4-10] along [100], in 109.9 Å² and 216 atoms; the film is strained by −1.5% and −3.1% in the plane and +1.9% along its normal", "values": {"work_of_separation_J_per_m2": 2.09, "shortest_distance_across_A": 2.68, "contact_potential_eV": 0.58}, "standard_errors": {"contact_potential_eV": 0.14}, "definitions": {"work_of_separation_J_per_m2": "The energy to part the interface into two relaxed slabs, with the film still strained.", "shortest_distance_across_A": "The shortest distance between an atom of the substrate and one of the film.", "contact_potential_eV": "The film's work function less the substrate's, on the bare faces that join.", "standard_errors": "Rough allowances for tied endings, a field in a slab, charge in r²SCAN's bands or a semimetal's gap on the k-mesh. They aren't statistical, and leave out the method's own error."}, "search": ["the learned potential PET-MAD, with D3's dispersion, relaxed 32 placings of 2 pairs of endings, and has a work of separation of 2.39 J/m² for this one", "ZrTe₅ ends, before relaxing and in one cell of its face, in Te₂, ZrTe at 1.6 Å, Te₂ at 2.1 Å", "Ta₃AlC₂ ends, before relaxing and in one cell of its face, in Ta, C at 1.3 Å, Ta at 2.6 Å"], "other_endings": [], "bonding": "shortest distance across 2.68 Å (Ta–Te, the film's atom first); contacts within 1.17 times their covalent radii and 0.7 Å of both atoms' shortest: Ta–Te 15.5 per nm² at 2.68–3.06 Å, Ta–Zr 2.7 per nm² at 3.50–3.63 Å", "structure": {"cell_A": [[8.032, 0.0, 0.0], [0.0, 13.684, 0.0], [0.0, 0.0, 46.08]], "symbols": "Te Te Te Zr Te Te Te Te Zr Te Te Te Te Te Te Zr Te Te Te Te Zr Te Te Te Te Te Te Zr Te Te Te Te Zr Te Te Te Te Te Te Zr Te Te Te Te Zr Te Te Te Al Ta C Ta C Ta Al Ta C Ta C Ta Al Ta C Ta C Ta Al Ta C Ta C Ta Al Ta C Ta C Ta Al Ta C Ta C Ta Al Ta C Ta C Ta Al Ta C Ta C Ta Al Ta C Ta C Ta Al Ta C Ta C Ta Al Ta C Ta C Ta Al Ta C Ta C Ta Al Ta C Ta C Ta Al Ta C Ta C Ta Al Ta C Ta C Ta Al Ta C Ta C Ta Al Ta C Ta C Ta Al Ta C Ta C Ta Al Ta C Ta C Ta Al Ta C Ta C Ta Al Ta C Ta C Ta Al Ta C Ta C Ta Al Ta C Ta C Ta Al Ta C Ta C Ta Al Ta C Ta C Ta Al Ta C Ta C Ta Al Ta C Ta C Ta Al Ta C Ta C Ta", "substrate_atoms": 48, "positions_from_the_learned_potential_A": [[2.0, 2.04, 6.73], [2.0, 4.79, 6.72], [4.01, 10.27, 8.12], [8.03, 3.42, 8.41], [2.0, 7.71, 8.81], [2.0, 12.81, 8.81], [4.01, 5.96, 9.99], [4.01, 0.89, 9.99], [2.01, 10.26, 10.35], [2.0, 3.43, 10.64], [4.02, 11.64, 12.04], [4.02, 8.88, 12.04], [0.0, 2.04, 14.1], [0.0, 4.8, 14.1], [1.92, 10.34, 16.33], [2.01, 3.43, 15.67], [0.05, 7.81, 16.7], [7.84, 12.75, 16.8], [1.94, 5.64, 17.42], [2.19, 1.45, 17.71], [3.86, 10.35, 18.6], [0.34, 3.57, 19.98], [1.8, 12.09, 19.87], [2.06, 8.28, 19.85], [6.02, 2.04, 6.73], [6.02, 4.79, 6.72], [8.03, 10.27, 8.12], [4.01, 3.42, 8.41], [6.02, 7.71, 8.81], [6.02, 12.81, 8.81], [8.03, 5.96, 9.99], [8.03, 0.89, 9.99], [6.03, 10.26, 10.35], [6.02, 3.43, 10.64], [8.03, 11.64, 12.04], [8.03, 8.88, 12.04], [4.02, 2.04, 14.1], [4.02, 4.8, 14.1], [5.9, 10.38, 16.35], [6.03, 3.46, 15.66], [4.06, 7.98, 16.61], [3.79, 12.93, 16.74], [6.01, 5.76, 17.41], [6.05, 1.34, 17.53], [7.91, 10.28, 18.58], [4.16, 4.19, 19.95], [5.65, 12.3, 19.87], [5.9, 8.56, 19.85], [6.39, 1.65, 39.36], [0.07, 1.98, 37.14], [6.95, 3.28, 35.86], [6.37, 1.64, 34.53], [0.05, 1.97, 33.2], [6.93, 3.26, 31.89], [6.35, 1.63, 29.65], [6.93, 3.27, 27.4], [0.05, 1.96, 26.1], [6.36, 1.65, 24.79], [6.96, 3.28, 23.46], [0.07, 1.96, 22.23], [0.66, 3.61, 39.36], [2.36, 3.93, 37.14], [1.21, 5.23, 35.86], [0.63, 3.6, 34.53], [2.35, 3.92, 33.2], [1.2, 5.22, 31.89], [0.61, 3.58, 29.65], [1.19, 5.22, 27.4], [2.35, 3.93, 26.1], [0.65, 3.6, 24.79], [1.21, 5.21, 23.44], [2.35, 3.93, 22.11], [3.52, 2.63, 39.36], [5.23, 2.95, 37.14], [4.08, 4.25, 35.86], [3.5, 2.62, 34.53], [5.22, 2.94, 33.2], [4.06, 4.24, 31.89], [3.48, 2.61, 29.65], [4.06, 4.24, 27.4], [5.21, 2.94, 26.11], [3.5, 2.63, 24.76], [4.09, 4.25, 23.44], [5.23, 2.94, 22.19], [0.08, 6.54, 39.36], [1.79, 6.86, 37.14], [0.64, 8.16, 35.86], [0.06, 6.53, 34.53], [1.77, 6.85, 33.2], [0.62, 8.15, 31.89], [0.04, 6.52, 29.65], [0.62, 8.15, 27.4], [1.78, 6.86, 26.09], [0.07, 6.54, 24.78], [0.66, 8.2, 23.43], [1.78, 6.88, 22.23], [2.95, 5.56, 39.36], [4.66, 5.89, 37.14], [3.51, 7.18, 35.86], [2.93, 5.55, 34.53], [4.64, 5.88, 33.2], [3.49, 7.17, 31.89], [2.91, 5.54, 29.65], [3.49, 7.18, 27.4], [4.64, 5.88, 26.1], [2.92, 5.56, 24.76], [3.5, 7.21, 23.43], [4.65, 5.87, 22.19], [5.82, 4.58, 39.36], [7.53, 4.91, 37.14], [6.37, 6.21, 35.86], [5.8, 4.58, 34.53], [7.51, 4.9, 33.2], [6.36, 6.2, 31.89], [5.78, 4.56, 29.65], [6.36, 6.2, 27.4], [7.52, 4.9, 26.1], [5.8, 4.58, 24.78], [6.35, 6.22, 23.48], [7.53, 4.93, 22.23], [7.54, 9.47, 39.36], [1.22, 9.8, 37.14], [0.06, 11.09, 35.86], [7.52, 9.46, 34.53], [1.2, 9.78, 33.2], [0.05, 11.08, 31.89], [7.5, 9.45, 29.65], [0.05, 11.09, 27.4], [1.2, 9.79, 26.1], [7.53, 9.47, 24.77], [0.06, 11.1, 23.43], [1.23, 9.86, 22.07], [2.38, 8.49, 39.36], [4.09, 8.82, 37.14], [2.93, 10.12, 35.86], [2.35, 8.49, 34.53], [4.07, 8.81, 33.2], [2.92, 10.11, 31.89], [2.34, 8.47, 29.65], [2.91, 10.11, 27.4], [4.07, 8.82, 26.1], [2.37, 8.51, 24.76], [2.94, 10.13, 23.38], [4.07, 8.82, 22.05], [5.25, 7.52, 39.36], [6.95, 7.84, 37.14], [5.8, 9.14, 35.86], [5.22, 7.51, 34.53], [6.94, 7.83, 33.2], [5.79, 9.13, 31.89], [5.2, 7.49, 29.65], [5.78, 9.13, 27.4], [6.94, 7.83, 26.1], [5.21, 7.52, 24.77], [5.8, 9.14, 23.43], [6.96, 7.81, 22.25], [6.97, 12.4, 39.36], [0.64, 12.73, 37.14], [7.52, 0.34, 35.86], [6.94, 12.4, 34.53], [0.63, 12.72, 33.2], [7.51, 0.33, 31.89], [6.92, 12.38, 29.65], [7.5, 0.33, 27.4], [0.63, 12.71, 26.1], [6.95, 12.38, 24.78], [7.51, 0.34, 23.51], [0.65, 12.77, 22.25], [1.8, 11.43, 39.36], [3.51, 11.75, 37.14], [2.36, 13.05, 35.86], [1.78, 11.42, 34.53], [3.5, 11.74, 33.2], [2.34, 13.04, 31.89], [1.76, 11.4, 29.65], [2.34, 13.04, 27.4], [3.5, 11.74, 26.1], [1.8, 11.42, 24.75], [2.39, 13.04, 23.41], [3.59, 11.75, 22.06], [4.67, 10.45, 39.36], [6.38, 10.77, 37.14], [5.23, 12.07, 35.86], [4.65, 10.44, 34.53], [6.36, 10.76, 33.2], [5.21, 12.06, 31.89], [4.63, 10.43, 29.65], [5.21, 12.06, 27.4], [6.36, 10.75, 26.1], [4.64, 10.44, 24.72], [5.26, 12.06, 23.42], [6.42, 10.72, 22.09], [1.23, 0.67, 39.36], [2.94, 1.0, 37.14], [1.78, 2.3, 35.86], [1.21, 0.67, 34.53], [2.92, 0.99, 33.2], [1.77, 2.29, 31.89], [1.19, 0.65, 29.65], [1.77, 2.29, 27.4], [2.93, 0.99, 26.1], [1.22, 0.67, 24.79], [1.79, 2.29, 23.43], [2.95, 1.0, 22.18], [4.1, 13.38, 39.36], [5.81, 0.02, 37.14], [4.65, 1.32, 35.86], [4.07, 13.37, 34.53], [5.79, 0.01, 33.2], [4.64, 1.31, 31.89], [4.06, 13.36, 29.65], [4.64, 1.31, 27.4], [5.79, 0.01, 26.1], [4.08, 13.36, 24.77], [4.63, 1.31, 23.45], [5.82, 0.03, 22.22]], "relaxed_positions_A": [[2.0, 2.04, 6.73], [2.0, 4.79, 6.72], [4.01, 10.27, 8.12], [8.03, 3.42, 8.41], [2.0, 7.71, 8.81], [2.0, 12.81, 8.81], [4.01, 5.96, 9.99], [4.01, 0.89, 9.99], [2.01, 10.26, 10.35], [2.0, 3.43, 10.64], [4.02, 11.64, 12.04], [4.02, 8.88, 12.04], [0.0, 2.04, 14.1], [0.0, 4.8, 14.1], [2.04, 10.44, 16.97], [2.01, 3.45, 15.63], [0.02, 7.25, 16.99], [8.15, 12.69, 17.19], [2.06, 5.44, 17.61], [2.12, 1.66, 17.75], [4.03, 10.41, 19.24], [0.17, 3.26, 20.34], [2.2, 12.71, 20.26], [2.04, 8.29, 20.22], [6.02, 2.04, 6.73], [6.02, 4.79, 6.72], [8.03, 10.27, 8.12], [4.01, 3.42, 8.41], [6.02, 7.71, 8.81], [6.02, 12.81, 8.81], [8.03, 5.96, 9.99], [8.03, 0.89, 9.99], [6.03, 10.26, 10.35], [6.02, 3.43, 10.64], [8.03, 11.64, 12.04], [8.03, 8.88, 12.04], [4.02, 2.04, 14.1], [4.02, 4.8, 14.1], [6.12, 10.46, 17.01], [6.03, 3.43, 15.66], [4.1, 8.27, 17.12], [4.07, 13.35, 17.12], [6.08, 5.38, 17.68], [6.04, 1.62, 17.81], [8.17, 10.65, 19.36], [3.97, 4.07, 20.34], [6.05, 12.4, 20.19], [6.05, 8.54, 20.22], [6.28, 1.41, 39.73], [-0.05, 1.74, 37.51], [6.83, 3.04, 36.22], [6.25, 1.41, 34.89], [-0.06, 1.73, 33.57], [6.82, 3.03, 32.26], [6.24, 1.39, 30.01], [6.82, 3.03, 27.76], [-0.07, 1.73, 26.47], [6.25, 1.41, 25.14], [6.84, 3.04, 23.8], [-0.03, 1.72, 22.57], [0.54, 3.37, 39.73], [2.25, 3.69, 37.51], [1.1, 4.99, 36.22], [0.52, 3.36, 34.89], [2.23, 3.68, 33.57], [1.08, 4.98, 32.26], [0.5, 3.35, 30.01], [1.08, 4.98, 27.76], [2.23, 3.69, 26.47], [0.51, 3.36, 25.14], [1.1, 4.99, 23.81], [2.21, 3.69, 22.52], [3.41, 2.39, 39.73], [5.12, 2.72, 37.51], [3.96, 4.01, 36.22], [3.39, 2.38, 34.89], [5.1, 2.71, 33.57], [3.95, 4.0, 32.26], [3.37, 2.37, 30.01], [3.95, 4.01, 27.76], [5.1, 2.7, 26.47], [3.37, 2.39, 25.13], [3.98, 4.02, 23.79], [5.1, 2.68, 22.53], [-0.03, 6.3, 39.73], [1.68, 6.63, 37.51], [0.52, 7.92, 36.22], [-0.06, 6.29, 34.89], [1.66, 6.62, 33.57], [0.51, 7.91, 32.26], [-0.07, 6.28, 30.01], [0.5, 7.92, 27.76], [1.66, 6.62, 26.47], [-0.05, 6.29, 25.15], [0.53, 7.93, 23.82], [1.68, 6.66, 22.55], [2.84, 5.32, 39.73], [4.54, 5.65, 37.51], [3.39, 6.95, 36.22], [2.81, 5.32, 34.89], [4.53, 5.64, 33.57], [3.38, 6.94, 32.26], [2.79, 5.3, 30.01], [3.37, 6.94, 27.76], [4.52, 5.64, 26.46], [2.8, 5.31, 25.12], [3.38, 6.96, 23.79], [4.55, 5.66, 22.55], [5.7, 4.35, 39.73], [7.41, 4.67, 37.51], [6.26, 5.97, 36.22], [5.68, 4.34, 34.89], [7.4, 4.66, 33.57], [6.24, 5.96, 32.26], [5.66, 4.32, 30.01], [6.24, 5.96, 27.76], [7.39, 4.66, 26.47], [5.68, 4.34, 25.13], [6.24, 5.96, 23.85], [7.43, 4.71, 22.56], [7.43, 9.23, 39.73], [1.1, 9.56, 37.51], [-0.05, 10.86, 36.22], [7.4, 9.23, 34.89], [1.09, 9.55, 33.57], [-0.07, 10.85, 32.26], [7.38, 9.21, 30.01], [-0.07, 10.85, 27.76], [1.08, 9.55, 26.47], [7.4, 9.22, 25.13], [-0.07, 10.85, 23.81], [1.09, 9.56, 22.54], [2.26, 8.26, 39.73], [3.97, 8.58, 37.51], [2.82, 9.88, 36.22], [2.24, 8.25, 34.89], [3.95, 8.57, 33.57], [2.8, 9.87, 32.26], [2.22, 8.23, 30.01], [2.8, 9.87, 27.76], [3.95, 8.57, 26.47], [2.24, 8.25, 25.14], [2.82, 9.88, 23.79], [3.96, 8.6, 22.45], [5.13, 7.28, 39.73], [6.84, 7.6, 37.51], [5.69, 8.9, 36.22], [5.11, 7.27, 34.89], [6.82, 7.59, 33.57], [5.67, 8.89, 32.26], [5.09, 7.26, 30.01], [5.67, 8.89, 27.76], [6.82, 7.59, 26.47], [5.1, 7.27, 25.14], [5.69, 8.9, 23.79], [6.83, 7.56, 22.61], [6.85, 12.17, 39.73], [0.53, 12.49, 37.51], [7.41, 0.11, 36.22], [6.83, 12.16, 34.89], [0.51, 12.48, 33.57], [7.39, 0.1, 32.26], [6.81, 12.14, 30.01], [7.39, 0.1, 27.76], [0.51, 12.48, 26.47], [6.82, 12.15, 25.14], [7.4, 0.08, 23.83], [0.48, 12.45, 22.51], [1.69, 11.19, 39.73], [3.4, 11.51, 37.51], [2.24, 12.81, 36.22], [1.66, 11.18, 34.89], [3.38, 11.5, 33.57], [2.23, 12.8, 32.26], [1.65, 11.17, 30.01], [2.23, 12.8, 27.76], [3.38, 11.5, 26.46], [1.66, 11.18, 25.12], [2.23, 12.8, 23.79], [3.41, 11.49, 22.52], [4.56, 10.21, 39.73], [6.27, 10.54, 37.51], [5.11, 11.83, 36.22], [4.53, 10.2, 34.89], [6.25, 10.52, 33.57], [5.1, 11.82, 32.26], [4.52, 10.19, 30.01], [5.09, 11.83, 27.76], [6.24, 10.52, 26.47], [4.53, 10.2, 25.12], [5.11, 11.83, 23.8], [6.28, 10.53, 22.45], [1.12, 0.44, 39.73], [2.82, 0.76, 37.51], [1.67, 2.06, 36.22], [1.09, 0.43, 34.89], [2.81, 0.75, 33.57], [1.65, 2.05, 32.26], [1.07, 0.41, 30.01], [1.65, 2.05, 27.76], [2.8, 0.75, 26.47], [1.08, 0.42, 25.13], [1.67, 2.05, 23.8], [2.83, 0.73, 22.55], [3.98, 13.14, 39.73], [5.69, -0.22, 37.51], [4.54, 1.08, 36.22], [3.96, 13.14, 34.89], [5.68, -0.23, 33.57], [4.52, 1.07, 32.26], [3.94, 13.12, 30.01], [4.52, 1.07, 27.76], [5.67, -0.23, 26.47], [3.95, 13.14, 25.14], [4.51, 1.09, 23.83], [5.69, -0.19, 22.61]], "largest_force_eV_per_A": 0.052}, "notes_on_the_results": {"warnings": ["ZrTe₅ has few states at its Fermi level, which its faces, strain or doping can therefore move, and it's calculated without spin–orbit coupling. On this k-mesh its slab shows a gap of 0.28 eV, within which that level is unsure, and the standard errors allow half of it.", "The joined cell has rearranged, moving an atom of Te in ZrTe₅ by 2.4 Å, and another search could end elsewhere.", "The crystals have begun to react or mix, and the values include that. These atoms have lost at least half of their shortest bonds to their own crystal, and are bonded to the other: 2 Te of ZrTe₅ (from Zr to Ta)."]}, "run_times": ["structure search with the learned potential PET-MAD and D3 (216 atoms): 352 s on 16 vCPUs (AMD EPYC).", "r²SCAN+rVV10 relaxation of a slab in our DFT code, 4 runs (48 to 216 atoms): 74 to 3,761 s each on 16 vCPUs (AMD EPYC, Intel Xeon).", "r²SCAN+rVV10 single point of a slab in our DFT code, 2 runs (168 to 216 atoms): 321 to 760 s each on 60 vCPUs (Intel Xeon).", "r²SCAN+rVV10 single point of a slab in our DFT code (48 atoms): 67 s on 16 vCPUs (Intel Xeon)."]}